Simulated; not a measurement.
{"material": "amorphous Ta₈₀P₂₀", "family": "amorphous metals", "design": {"base": "Ta", "second": "P", "second_percent": 20, "third": null, "third_percent": 0, "fourth": null, "fourth_percent": 0}, "nominal_atomic_percent": {"P": 20.0, "Ta": 80.0}, "method": "The learned potential PET-MAD-S 1.6 cooled 6 melts of about 100 atoms (starting temperature 3300 to 3500 K) at 36 to 38 K/ps, with its pressure corrected to DFT's, to 45% of their starting temperature, and then to 300 K in a few ps. r²SCAN then relaxed each glass's atoms and volume at 0 K. So fast a quench leaves more disorder than a real glass has, and the composition may really crystallise or unmix. VASP then calculated the cells in r²SCAN at one k-point, without spin. A cell counts as relaxed if no force is over 0.15 eV/Å. A learned potential proposes how the ions follow a strain, and directions in which it slides are pinned. That can leave one cell's modulus a fifth too high. The moduli are Voigt's averages, an upper bound. Neighbours are counted within the mean of their solid-angle shells (but within 0.4 Å of the sum of their covalent radii for a pair of B or P with B, Si, P or Ge), and their means are over the atoms. The mean bond length is over all those pairs. The check against measurements used each kind of bond's median instead, and not this mean. The formation energy is from the elements' crystals and molecules, whose runs had their own cutoff and k-meshes, with no correction.", "check_against_measurements": {"summary": "Against measurements on amorphous metals, this method's mean error, and its root-mean-square error in a change, were: density 3% high and 9% (31 cases); Young's modulus 9% low and 17% (58 cases, and 2 with no value). Over amorphous materials of all sorts, they were 1% high and 2% for 50 bond lengths, and 1% high and 13% for 53 coordination numbers. No formation energy or thermal conductivity was compared. Magnetisations were compared almost only for alloys rich in Fe, Co and Ni. The spins start parallel, so a dilute alloy can keep a moment here and really be no ferromagnet, as Co₄₅Y₅₅ did, with 0.12 T.", "properties": {"density": {"bar": "missed, with an error in a change of 9%, against a bar of 5.5% and 80% for predicting no change", "least_change_taken_as_resolved": "10%"}, "Young's modulus": {"bar": "missed, with an error in a change of 17% (20% among films), against a bar of 11% and 81% for predicting no change", "least_change_taken_as_resolved": "22%"}}}, "density_g_per_cm3": {"mean": 14.552, "standard_error": 0.019, "cells": 6}, "youngs_modulus_gpa": null, "mean_coordination": {"mean": 12.13, "standard_error": 0.043, "cells": 6}, "mean_bond_length_angstrom": {"mean": 2.945, "standard_error": 0.001, "cells": 6}, "formation_energy_ev_per_atom": {"mean": -0.288, "standard_error": 0.005, "cells": 6}, "reuss_lower_bound_on_youngs_modulus_gpa": null, "neighbours": {"P": {"Ta": {"number": 8.767, "median_distance_angstrom": 2.603}}, "Ta": {"P": {"number": 2.192, "median_distance_angstrom": 2.603}, "Ta": {"number": 10.779, "median_distance_angstrom": 3.04}}}, "notes_on_the_results": {"why_null": "Values of youngs_modulus_gpa and reuss_lower_bound_on_youngs_modulus_gpa that aren't known to be sound are left out."}, "run_times": ["melt and quench on the learned potential PET-MAD-S 1.6, 6 runs (100 atoms): 6,676 to 6,729 s each on 4 vCPUs (AMD EPYC).", "r²SCAN relaxation in VASP, 6 runs (100 atoms): 981 to 3,443 s each on 16 vCPUs (AMD EPYC, Intel Xeon).", "r²SCAN elastic constants in VASP, 6 runs (100 atoms): 1,158 to 2,008 s each on 16 vCPUs (AMD EPYC, Intel Xeon)."]}